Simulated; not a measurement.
{"formula": "ErAuSn", "space_group": "F-43m", "property": "Seebeck coefficient against doping and temperature", "of": {"carriers": "holes"}, "method": {"name": "Boltzmann equation at a constant relaxation time, on HSE06's bands without spin–orbit coupling, as our own script fitted them to its levels and r²SCAN's", "program": "Our DFT code and BoltzTraP2 26.3.1", "known_error": "In our tests on five undoped semimetals at 300 K, it had the wrong sign in two, and missed the measured coefficients by 8 to 79 μV/K, while it gave another, Fe₂VAl, a false gap of about 1 eV. In later tests with our DFT code on ScAs and WSi₂, whose bands overlap by over 1 eV, it had the right signs, and missed their small coefficients by up to 7 μV/K. In our tests on 16 doped crystals with gaps under 1 eV in r²SCAN, it missed 66 measured coefficients by 20 μV/K in the median, and nine in ten by under 70. Those tests were with spin–orbit coupling."}, "notes": ["BoltzTraP2 interpolated the bands from 187 k-points that symmetry leaves distinct, and misses further points near the edges by about 3 meV.", "The undoped values hang on the gap, and the coefficient above all on the assumption that electrons and holes have the same relaxation time.", "Each mass is that of one parabolic band with as many holes and the same conductivity or Seebeck coefficient. Those are of the holes alone, and count the undoped crystal's own among them.", "While one sign of carrier conducts, the coefficient depends on how the relaxation time changes with energy, and not on its length. The second set of values has scattering in proportion to the density of states, which in doped crystals missed measurements by more, nearly always falling short, and sometimes had the wrong sign.", "The highest power factor is sought among the dopings of 10¹⁷ to 10²¹ per cm³ that give the coefficient the carriers' own sign, and leave the Fermi level within 0.5 eV of the gap.", "Doping only moves the Fermi level in the static crystal's bands, which is crude at 10²¹ per cm³. Phonon drag and polarons are left out, and whether the crystal can be so doped or so heated isn't calculated.", "The remaining notes are on the crystal's structure and ground state.", "Er is calculated as trivalent, with its 4f electrons held in the core, so their moment and levels are left out. Its PAW file is pslibrary's, regenerated with an added f projector that was set by agreement with VASP.", "In an intermetallic compound, boride, carbide or silicide of a transition metal, the gap in r²SCAN can be too wide as well as too narrow.", "With spin–orbit coupling a gap in r²SCAN is usually too narrow, so it needn't be nearer the real one than the gap without.", "The ground state's values with spin–orbit coupling are our DFT code's without it, plus the changes that VASP finds in r²SCAN, since our DFT code can't add it with our PAW files that hold 4f electrons in the core."], "structure": {"cell": {"a": 6.639}, "sites": [["Er", "4a", 0, 0, 0], ["Au", "4c", 0.25, 0.25, 0.25], ["Sn", "4b", 0.5, 0.5, 0.5]], "relaxed_in": "r²SCAN", "starting_structure": "a measured one from the Crystallography Open Database"}, "values": {"net_doping_per_cm3": [1e+18, 1e+19, 1e+20, 1e+21], "seebeck_coefficient_microvolt_per_K": {"300 K": [248, 290, 117, 28], "600 K": [13, 108, 180, 54], "900 K": [3, 29, 165, 79]}, "seebeck_coefficient_with_scattering_by_density_of_states_microvolt_per_K": {"300 K": [262, 252, 89, 14], "600 K": [46, 119, 145, 29], "900 K": [28, 48, 136, 43]}, "conductivity_over_relaxation_time_1e18_per_ohm_m_s": {"300 K": [0.15, 0.91, 8.7, 76], "600 K": [2.0, 2.2, 8.6, 74], "900 K": [6.3, 6.3, 10, 73]}, "undoped_seebeck_coefficient_microvolt_per_K": {"300 K": 10, "600 K": 1, "900 K": 0}, "undoped_seebeck_coefficient_with_scattering_by_density_of_states_microvolt_per_K": {"300 K": 72, "600 K": 37, "900 K": 26}, "undoped_conductivity_over_relaxation_time_1e18_per_ohm_m_s": {"300 K": 0.12, "600 K": 2.0, "900 K": 6.3}, "undoped_carriers_of_each_sign_per_cm3": {"300 K": 7.1e+17, "600 K": 1.2e+19, "900 K": 3.9e+19}, "fermi_level_below_the_valence_band_top_eV": {"300 K": [-0.08, -0.02, 0.07, 0.36], "600 K": [-0.09, -0.07, 0.04, 0.35], "900 K": [-0.09, -0.08, 0.01, 0.34]}, "conductivity_mass_in_electron_masses": {"300 K": [0.31, 0.31, 0.32, 0.37], "600 K": [0.33, 0.33, 0.33, 0.38], "900 K": [0.34, 0.34, 0.35, 0.39]}, "seebeck_mass_in_electron_masses": {"300 K": [0.98, 0.97, 0.94, 0.92], "600 K": [0.94, 0.94, 0.94, 0.92], "900 K": [0.93, 0.93, 0.93, 0.91]}, "highest_power_factor_over_relaxation_time_1e10_W_per_m_K2_s": {"300 K": 12, "600 K": 31, "900 K": 53}, "doping_at_that_power_factor_per_cm3": {"300 K": 7e+19, "600 K": 2e+20, "900 K": 4e+20}, "seebeck_coefficient_at_that_power_factor_microvolt_per_K": {"300 K": 146, "600 K": 132, "900 K": 123}, "gap_of_these_bands_eV": 0.2}, "ground_state": {"method": "r²SCAN", "program": "our DFT code", "energy_above_hull_meV_per_atom": 0, "magnetic_order_without_4f_moments": "none"}, "notes_on_the_results": {"notes": ["The bands are r²SCAN's, corrected by a fit to HSE06's own levels at 58 k-points. Near the edges the fit misses a point that is left out of it by about 1 meV, on average.", "The bands have a gap of 0.20 eV, against a gap of 0.12 eV in r²SCAN. The 4f electrons of Er are held in the core. That leaves out their moments, which would scatter the carriers, and their levels, which may lie in the gap and trap them.", "Within 0.3 eV of their top, the valence bands have maxima at Γ (one valley, shared by 3 bands).", "These bands leave out spin–orbit coupling, which our DFT code can't give with the PAW files that we made to hold 4f in the core. It would change the coefficient wherever it splits or moves a band's edge, and may well split the holes', which several bands share. In VASP's r²SCAN, the bands have an overlap of 0.07 eV with it, and a gap of 0.10 eV without.", "The undoped crystal's own electrons and holes change the coefficient by 10 μV/K or more up to 10¹⁸ per cm³ at 300 K, up to 10¹⁹ at 600 K and up to 10²⁰ at 900 K, and the second set's often at heavier doping and lower temperature too. Those values hang on the gap, and on giving electrons and holes the same relaxation time."]}, "run_times": {"this_property": ["Our DFT code, r²SCAN single point with band energies, 5 runs (3 atoms, 6×6×6 k-mesh): from 9 s (bands at 10 k-points) to 16 s (bands at 83 k-points) on 4 vCPUs (Intel Xeon), summing to 58 s.", "Gaussian-process model of a hybrid's correction to the bands, 3 runs: 2 s each on 4 vCPUs (Intel Xeon), summing to 6 s.", "Our DFT code, HSE06 single point with band energies, 2 runs (3 atoms, 5×5×5 k-mesh, light settings): 73 s (bands at 20 k-points) and 92 s (bands at 28 k-points) on 16 vCPUs (AMD EPYC).", "BoltzTraP2, band interpolation and Boltzmann transport (3 atoms, 4 bands, 187 irreducible k-points): 12 s on 4 vCPUs (Intel Xeon).", "BoltzTraP2, band interpolation and search for valleys (3 atoms, 4 bands, 187 irreducible k-points): 16 s on 4 vCPUs (Intel Xeon).", "Together these used 50 vCPU-minutes."]}}